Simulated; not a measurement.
{"formula": "CsHoS2", "space_group": "P6_3/mmc", "property": "infrared spectrum", "method": {"name": "r²SCAN+rVV10, from the harmonic vibrations at Γ and the Born charges, with the response to a field in r²SCAN", "program": "our DFT code", "known_error": "In our tests of r²SCAN on 200 measured infrared and Raman lines of 41 crystals, half of the frequencies were within 1.6% and nine in ten within 7%, soft ones worst, but no intensity was compared with a measurement; none of those tests used our PAW files with 4f in the core."}, "notes": ["By symmetry, the optical modes are A1g + E1g + 2E2g, seen in Raman spectra alone; 2A2u + 2E1u, seen in infrared spectra alone; and 2B1g + 2B2u + 2E2u, seen in neither.", "Only a few kinds of bond are examined in naming a mode's motion, so it may also stretch others.", "The lines are at their harmonic, transverse frequencies. Stability away from Γ wasn't calculated. Intensities are areas, averaged over directions and for a mole of the formula as it's written. A relative one has the largest as 100, and is null where symmetry forbids the line. Brackets give the direction of the field that is absorbed. Only the main shares of the kinetic energy are given.", "The remaining notes are on the crystal's structure and ground state.", "Ho is calculated as trivalent, with its 4f electrons held in the core, so their moment and levels are left out. Its PAW file is pslibrary's, regenerated with an added f projector that was set by agreement with VASP.", "The gap in r²SCAN+rVV10 is usually too narrow, but the 4f levels that are left out, above all Pr's and Tb's, can really lie inside a wide gap, and make the real one narrower still."], "values": {"infrared_active_lines": 4, "strongest_line_cm-1": 177, "its_intensity_km_per_mol": 1079, "total_intensity_km_per_mol": 1410, "highest_polar_longitudinal_frequency_cm-1": 295, "lines": [{"frequency_cm-1": 38, "symmetry": "E2u", "relative_intensity": null, "raman_active": false, "kinetic_energy": "Ho 79%, S 21%"}, {"frequency_cm-1": 50, "symmetry": "E2g", "relative_intensity": null, "raman_active": true, "kinetic_energy": "Cs 99%"}, {"frequency_cm-1": 62, "symmetry": "E1u (⊥ c)", "relative_intensity": 0, "raman_active": false, "kinetic_energy": "Cs 62%, Ho 34%"}, {"frequency_cm-1": 75, "symmetry": "B2u", "relative_intensity": null, "raman_active": false, "kinetic_energy": "Ho 79%, S 21%"}, {"frequency_cm-1": 93, "symmetry": "B1g", "relative_intensity": null, "raman_active": false, "kinetic_energy": "Cs 97%"}, {"frequency_cm-1": 109, "symmetry": "A2u (∥ c)", "relative_intensity": 5, "raman_active": false, "kinetic_energy": "Cs 63%, Ho 25%"}, {"frequency_cm-1": 175, "symmetry": "E2u", "relative_intensity": null, "raman_active": false, "kinetic_energy": "S 79%, Ho 21%", "motion": "stretches Ho–S"}, {"frequency_cm-1": 177, "symmetry": "E1u (⊥ c)", "relative_intensity": 100, "raman_active": false, "kinetic_energy": "S 79%, Ho 20%", "motion": "stretches Ho–S"}, {"frequency_cm-1": 216, "symmetry": "E1g", "relative_intensity": null, "raman_active": true, "kinetic_energy": "S 100%", "motion": "stretches Ho–S"}, {"frequency_cm-1": 217, "symmetry": "E2g", "relative_intensity": null, "raman_active": true, "kinetic_energy": "S 99%", "motion": "stretches Ho–S"}, {"frequency_cm-1": 238, "symmetry": "A2u (∥ c)", "relative_intensity": 25, "raman_active": false, "kinetic_energy": "S 71%, Ho 29%", "motion": "stretches Ho–S"}, {"frequency_cm-1": 282, "symmetry": "A1g", "relative_intensity": null, "raman_active": true, "kinetic_energy": "S 100%", "motion": "stretches Ho–S"}, {"frequency_cm-1": 286, "symmetry": "B1g", "relative_intensity": null, "raman_active": false, "kinetic_energy": "S 97%", "motion": "stretches Ho–S"}, {"frequency_cm-1": 292, "symmetry": "B2u", "relative_intensity": null, "raman_active": false, "kinetic_energy": "S 79%, Ho 21%", "motion": "stretches Ho–S"}]}, "structure": {"cell": {"a": 4.032, "c": 15.997}, "sites": [["Cs", "2c", "1/3", "2/3", 0.25], ["Ho", "2a", 0, 0, 0], ["S", "4f", "1/3", "2/3", 0.5913]], "relaxed_in": "r²SCAN+rVV10", "starting_structure": "a calculated one from the Materials Project"}, "ground_state": {"method": "r²SCAN+rVV10", "program": "our DFT code", "energy_above_hull_meV_per_atom": 0, "magnetic_order_without_4f_moments": "none"}, "notes_on_the_results": {"notes": ["The Born charges, as means over directions and each element's atoms, are 1.41 for Cs, 3.53 for Ho and −2.47 for S. A line's dipole needn't follow from the mean Born charges, since their principal values run from 1.05 to 2.13 for Cs and from 2.09 to 4.24 for Ho."]}, "run_times": {"this_property": ["Our DFT code, r²SCAN+rVV10 finite-difference Γ-point phonons with their ground state (8 atoms, 72 k-points): 63 s on 16 vCPUs (AMD EPYC).", "Our DFT code, r²SCAN DFPT permittivity and Born charges with their ground state (8 atoms, 72 k-points, 128-point k-mesh for the field's response in a reduced basis, 200-point k-mesh for the sum of the electric susceptibility): 3.7 min on 4 vCPUs (Intel Xeon).", "Together these used 31 vCPU-minutes."]}}